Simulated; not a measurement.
{"formula": "Zr2Co2In", "space_group": "P4/mbm", "property": "magnetic ordering temperature, exchange couplings and magnons", "method": {"name": "r²SCAN linear response, with a classical Monte Carlo", "program": "The DFT code and UppASD 6.0.2"}, "notes": ["These values belong to the calculated collinear order, which may well not be the real one, and another order would have others.", "The spins are turned slightly, with all the electrons free to relax, and the energy is mapped on E = −Σ J e·e over pairs of unit vectors, so a positive J favours parallel spins.", "The Curie–Weiss temperature is much rougher than an ordering temperature, and can have the wrong sign where couplings compete.", "A coupling's neighbours are the number of such pairs that an atom of its first site has, on average.", "The remaining notes are on the crystal's structure and ground state.", "r²SCAN puts the magnetic metals Cr, Fe and Co too low in energy beside many of their compounds, so one that has been made can seem unstable, most of all where that element is among its competing phases.", "r²SCAN can give a metal moments that are too large, or that the real one lacks, and can choose the wrong order."], "caution": "Some of these results are doubtful; see the notes after them.", "structure": {"cell": {"a": 7.229, "c": 3.337}, "sites": [["Zr", "4g", 0.1738, 0.6738, 0], ["Co", "4h", 0.3827, 0.8827, 0.5], ["In", "2b", 0, 0, 0.5]], "relaxed_in": "r²SCAN", "starting_structure": "a calculated one from the Materials Project"}, "values": {"neel_temperature_K": 448, "mean_field_temperature_K": 721, "curie_weiss_temperature_K": 323, "model_keeps_the_order": true, "magnon_bandwidth_meV": 695, "fastest_magnon_speed_km_per_s": 91, "slowest_magnon_speed_km_per_s": 44, "mean_spins_with_what_they_induce_μB": {"Co": 0.97}, "chief_couplings": [{"pair": "Co–Co", "distance_Å": 2.4, "neighbours": 1, "spins": "parallel", "J_meV": 90.4}, {"pair": "Co–Co", "distance_Å": 3.34, "neighbours": 2, "spins": "parallel", "J_meV": 25.0}, {"pair": "Co–Co", "distance_Å": 4.09, "neighbours": 4, "spins": "opposed", "J_meV": -9.6}, {"pair": "Co–Co", "distance_Å": 4.11, "neighbours": 2, "spins": "parallel", "J_meV": -10.5}, {"pair": "Co–Co", "distance_Å": 5.28, "neighbours": 8, "spins": "opposed", "J_meV": -3.8}, {"pair": "Co–Co", "distance_Å": 6.68, "neighbours": 2, "spins": "parallel", "J_meV": 8.5}, {"pair": "Co–Co", "distance_Å": 6.68, "neighbours": 4, "spins": "parallel", "J_meV": -1.0}]}, "ground_state": {"method": "r²SCAN", "program": "dft", "energy_above_hull_meV_per_atom": 1, "magnetic_order": "antiferromagnetic"}, "notes_on_the_results": {"notes": ["In this calculation it is a metal.", "All of one atom's couplings add up to: Co +186 meV. In such a sum each counts as positive where it favours this order. The model fades them out between 12 and 24 Å, and each sum is of the faded ones, though the chief couplings are given whole. In the model, parallel spins lie 51 meV per spin above this order, with the structure held.", "In the model this order is stable against every small turn, so no spiral, canting or other order lies lower.", "Moments this small change their size as they turn, which the model leaves out, so the temperatures may be wrong by a factor of two or more.", "The magnons are from linear spin-wave theory without anisotropy. The higher magnons would be broadened by the electrons' spin flips. The model holds these small moments at a fixed size, so its magnons may be far off.", "The response is on a k-mesh of 500 points, with a smearing of 0.1 eV.", "A metal's distant couplings converge slowly. In our test on 142 metals of up to 16 atoms, by the force theorem, a k-mesh 1.5 times as fine, with the couplings faded out by 36 Å, changed the mean-field temperature by a median 1%. It changed those stiffnesses and magnon speeds that we would give as values by a median 3%, and one in ten by over 14%, and it reversed the order's stability against small turns in 9 of the metals."]}, "run_times": {"this_property": ["r²SCAN single point (10 atoms, 80 k-points, spin-polarised, light settings): 16 s on 4 vCPUs (AMD EPYC).", "r²SCAN single point with exchange couplings (10 atoms, 500 k-points, spin-polarised): 7.6 min on 16 vCPUs (Intel Xeon).", "UppASD, classical Heisenberg Monte Carlo temperature scan with the model's ground state and spin waves (4 spins and 2,670 couplings per cell, supercells of some thousands of spins): 4.2 min on 4 vCPUs (AMD EPYC).", "Together these used 2.3 vCPU-hours."]}}